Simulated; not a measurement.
{"formula": "Zr2CoRhBi2", "space_group": "Pm", "property": "Bader charges", "method": {"name": "r²SCAN, with Bader's analysis of the density", "program": "our DFT code", "known_error": "In our tests on over 100 crystals, our DFT code's and VASP's mean charges of an element differed by 0.01 e in the median, and by about 0.3 e at most, in perchlorates, where our DFT code's match a calculation with all the electrons."}, "notes": ["Sites are numbered by element in the order of the structure's list, and are given only where an element's atoms differ by 0.05 e or more.", "A Bader charge is not an oxidation state: in a salt it's usually smaller, and in an alloy it also counts how the atoms share the space.", "Our own script averages the atoms' charges, and gives any maximum of the density on a bond between two like atoms of a non-metal or metalloid to those atoms.", "The values leave out spin–orbit coupling.", "The remaining notes are on the crystal's structure and ground state.", "r²SCAN puts the magnetic metals Cr, Fe and Co too low in energy beside many of their compounds, so one that has been made can seem unstable, most of all where that element is among its competing phases."], "caution": "The crystal's structure or ground state is in some doubt; see the notes after the results.", "values": {"mean_charges_e": {"Zr": 1.54, "Co": -0.91, "Rh": -1.31, "Bi": -0.43}, "charges_of_unlike_sites_e": {"Zr1": 1.47, "Zr2": 1.54, "Zr3": 1.57, "Zr4": 1.58, "Zr5": 1.54, "Zr6": 1.58, "Zr7": 1.5, "Zr8": 1.54, "Bi1": -0.36, "Bi2": -0.51, "Bi3": -0.43, "Bi4": -0.43, "Bi5": -0.5, "Bi6": -0.43, "Bi7": -0.29, "Bi8": -0.51}, "mean_basin_volumes_Å3": {"Zr": 15.5, "Co": 16.9, "Rh": 22.1, "Bi": 27.5}}, "structure": {"cell": {"a": 7.722, "b": 4.451, "c": 14.776, "beta": 99.9}, "sites": [["Zr", "1a", 0, 0, 0], ["Zr", "1a", 0.2447, 0, 0.7513], ["Zr", "1a", 0.4937, 0, 0.502], ["Zr", "1a", 0.7468, 0, 0.2444], ["Zr", "1b", 0.0025, 0.5, 0.5029], ["Zr", "1b", 0.2459, 0.5, 0.2448], ["Zr", "1b", 0.4996, 0.5, 0.0021], ["Zr", "1b", 0.7549, 0.5, 0.7538], ["Co", "1a", 0.1859, 0, 0.5647], ["Co", "1a", 0.6864, 0, 0.0623], ["Co", "1a", 0.9391, 0, 0.8149], ["Co", "1b", 0.1863, 0.5, 0.0615], ["Rh", "1a", 0.4328, 0, 0.3093], ["Rh", "1b", 0.4362, 0.5, 0.8144], ["Rh", "1b", 0.6861, 0.5, 0.5653], ["Rh", "1b", 0.9358, 0.5, 0.3094], ["Bi", "1a", 0.1234, 0, 0.3794], ["Bi", "1a", 0.3713, 0, 0.1192], ["Bi", "1a", 0.6326, 0, 0.8786], ["Bi", "1a", 0.8813, 0, 0.6295], ["Bi", "1b", 0.119, 0.5, 0.8779], ["Bi", "1b", 0.3662, 0.5, 0.625], ["Bi", "1b", 0.6236, 0.5, 0.3753], ["Bi", "1b", 0.8724, 0.5, 0.119]], "relaxed_in": "r²SCAN", "starting_structure": "a calculated one from the Open Quantum Materials Database"}, "ground_state": {"method": "r²SCAN", "program": "our DFT code", "energy_above_hull_meV_per_atom": 10, "magnetic_order": "none"}, "notes_on_the_results": {"notes": ["The remaining notes are on the crystal's structure and ground state.", "Spin–orbit coupling narrows the gap in r²SCAN little, if at all. In our tests on such compounds of Pb, Bi or Po, that gap was typically 20 to 30% narrower than HSE06's, which may itself be too wide."]}, "run_times": {"this_property": ["Our DFT code, r²SCAN single point with Bader charges (24 atoms, 84 k-points): 78 s on 16 vCPUs (AMD EPYC)."]}}